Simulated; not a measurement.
{"formula": "CaVTeO6", "space_group": "P-31c", "property": "a calculation that gave no result", "of": {"calculation": "magnetocrystalline anisotropy", "settings": {"functional": "r2SCAN", "self-consistent": false}}, "method": {"name": "magnetocrystalline anisotropy, for the crystal as relaxed in r²SCAN", "program": "dft"}, "notes": ["The remaining notes are on the crystal's structure and ground state.", "r²SCAN can choose the wrong magnetic order, or give one to a crystal that really has none."], "caution": "The crystal's structure or ground state is in some doubt; see the notes after the results.", "structure": {"cell": {"a": 5.126, "c": 10.03}, "sites": [["Ca", "2b", 0, 0, 0], ["V", "2c", "1/3", "2/3", 0.25], ["Te", "2d", "2/3", "1/3", 0.25], ["O", "12i", 0.0008, 0.3758, 0.6437]], "relaxed_in": "r²SCAN", "starting_structure": "a calculated one from the Alexandria database"}, "ground_state": {"method": "r²SCAN", "program": "dft", "energy_above_hull_meV_per_atom": 38, "magnetic_order": "antiferromagnetic"}, "notes_on_the_results": {"notes": ["The anisotropy is not settled, since second variation couldn't be solved, and self-consistent runs alone aren't made for an order of so low a symmetry. The finest k-mesh has 45 points, with a smearing of 0.05 eV.", "The remaining notes are on the crystal's structure and ground state.", "In its magnetic order, a distortion strains the crystal by up to 1.7% and shifts atoms by up to 0.05 Å, which is averaged out in the structure that is given.", "Without a U, the gap in r²SCAN of a compound with moments on an open d shell can be several times too narrow."]}, "run_times": {"this_calculation": ["r²SCAN single point with force-theorem magnetic anisotropy, stopped by an error (36 atoms, 45 k-points, spin-polarised): 1.9 min on 16 vCPUs (AMD EPYC).", "r²SCAN single point (36 atoms, 45 k-points, spin-polarised): 29 s on 16 vCPUs (AMD EPYC).", "pymatgen, Ewald sums of magnetic dipoles: 1 s on 4 vCPUs (AMD EPYC).", "Together these used 38 vCPU-minutes."]}}